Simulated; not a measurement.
{"formula": "C8H14CaN4O8S2", "space_group": "P-1", "property": "electric field gradients and quadrupole couplings", "method": {"name": "r²SCAN+rVV10", "program": "dft", "known_error": "In our tests on 74 crystals, 83 quadrupole couplings of various elements lay typically 10% from the measured ones, and within 25% four times in five, though small ones can be far off."}, "notes": ["The gradients are for atoms at rest. Vzz is the tensor's principal value of largest size. A coupling is the size of eQVzz/h, for the isotope's tabulated quadrupole moment Q (Stone, IAEA, INDC(NDS)-0833, 2021). A site's number counts its element's sites in the structure's order.", "Our tests had no ²H, and no ¹⁴N in a molecule. Where water or a CH₃, NH₃ or NH₄ group turns, a measured coupling is an average, and can be far smaller.", "The remaining notes are on the crystal's structure and ground state.", "In a crystal of molecules, the gap in r²SCAN+rVV10 was typically 35 to 45% narrower than by G₀W₀ in our tests."], "caution": "Some of these results are doubtful; see the notes after them.", "structure": {"cell": {"a": 8.229, "b": 8.974, "c": 10.433, "alpha": 77.25, "beta": 85.99, "gamma": 71.57}, "sites": [["Ca", "2i", 0.0485, 0.2425, 0.2915], ["C", "2i", 0.2603, 0.444, 0.9917], ["C", "2i", 0.315, 0.5001, 0.8651], ["C", "2i", 0.3628, 0.3061, 0.0733], ["C", "2i", 0.3578, 0.1703, 0.6885], ["C", "2i", 0.3885, 0.9151, 0.4415], ["C", "2i", 0.4025, 0.3453, 0.4845], ["C", "2i", 0.4137, 0.7126, 0.0937], ["C", "2i", 0.4434, 0.7711, 0.5336], ["O", "2i", 0.0353, 0.1767, 0.0851], ["O", "2i", 0.0353, 0.514, 0.288], ["O", "2i", 0.067, 0.9753, 0.6544], ["O", "2i", 0.0713, 0.7225, 0.4967], ["O", "2i", 0.2304, 0.614, 0.7792], ["O", "2i", 0.252, 0.0299, 0.4459], ["O", "2i", 0.3243, 0.2375, 0.1852], ["O", "2i", 0.3413, 0.4808, 0.4093], ["N", "2i", 0.3078, 0.308, 0.597], ["N", "2i", 0.4742, 0.7646, 0.9747], ["N", "2i", 0.4821, 0.4191, 0.8303], ["N", "2i", 0.4934, 0.9373, 0.3335], ["H", "2i", -0.016, 0.6155, 0.227], ["H", "2i", 0.0605, 0.8079, 0.9717], ["H", "2i", 0.0539, 0.819, 0.4272], ["H", "2i", 0.1191, 1.0004, 0.7247], ["H", "2i", 0.1142, 0.0712, 0.0786], ["H", "2i", 0.1404, 0.5232, 0.3193], ["H", "2i", 0.1438, 0.9868, 0.577], ["H", "2i", 0.1331, 0.5036, 0.0232], ["H", "2i", 0.1757, 0.6447, 0.4732], ["H", "2i", 0.1919, 0.3886, 0.6107], ["H", "2i", 0.3654, 0.7456, 0.6183], ["H", "2i", 0.3999, 0.8714, 0.9203], ["H", "2i", 0.4492, 0.0457, 0.2672], ["H", "2i", 0.471, 0.5382, 0.2598], ["S", "2i", 0.2171, 0.8061, 0.1471], ["S", "2i", 0.2415, 0.1371, 0.826]], "relaxed_in": "r²SCAN+rVV10", "starting_structure": "a measured one from the Crystallography Open Database"}, "values": {"sites": {"Ca": {"Vzz_1e21_V_per_m2": -0.57, "asymmetry": 0.86, "isotope": "43Ca", "quadrupole_coupling_size_MHz": 0.562, "highest_NQR_line_MHz": 0.111}, "C1": {"Vzz_1e21_V_per_m2": 0.35, "asymmetry": 0.81}, "C2": {"Vzz_1e21_V_per_m2": -3.08, "asymmetry": 0.76}, "C3": {"Vzz_1e21_V_per_m2": -3.09, "asymmetry": 0.66}, "C4": {"Vzz_1e21_V_per_m2": 2.47, "asymmetry": 0.68}, "C5": {"Vzz_1e21_V_per_m2": -3.05, "asymmetry": 0.72}, "C6": {"Vzz_1e21_V_per_m2": -3.19, "asymmetry": 0.67}, "C7": {"Vzz_1e21_V_per_m2": 2.59, "asymmetry": 0.63}, "C8": {"Vzz_1e21_V_per_m2": -0.52, "asymmetry": 0.61}, "O1": {"Vzz_1e21_V_per_m2": -14.6, "asymmetry": 0.76, "isotope": "17O", "quadrupole_coupling_size_MHz": 9.05, "highest_NQR_line_MHz": 2.49}, "O2": {"Vzz_1e21_V_per_m2": -13.8, "asymmetry": 0.83, "isotope": "17O", "quadrupole_coupling_size_MHz": 8.53, "highest_NQR_line_MHz": 2.32}, "O3": {"Vzz_1e21_V_per_m2": -12.3, "asymmetry": 0.9, "isotope": "17O", "quadrupole_coupling_size_MHz": 7.62, "highest_NQR_line_MHz": 2.05}, "O4": {"Vzz_1e21_V_per_m2": -14.1, "asymmetry": 0.75, "isotope": "17O", "quadrupole_coupling_size_MHz": 8.75, "highest_NQR_line_MHz": 2.41}, "O5": {"Vzz_1e21_V_per_m2": -13.0, "asymmetry": 0.78, "isotope": "17O", "quadrupole_coupling_size_MHz": 8.03, "highest_NQR_line_MHz": 2.2}, "O6": {"Vzz_1e21_V_per_m2": 12.0, "asymmetry": 0.84, "isotope": "17O", "quadrupole_coupling_size_MHz": 7.45, "highest_NQR_line_MHz": 2.02}, "O7": {"Vzz_1e21_V_per_m2": 12.0, "asymmetry": 0.91, "isotope": "17O", "quadrupole_coupling_size_MHz": 7.45, "highest_NQR_line_MHz": 2.0}, "O8": {"Vzz_1e21_V_per_m2": -11.8, "asymmetry": 0.96, "isotope": "17O", "quadrupole_coupling_size_MHz": 7.32, "highest_NQR_line_MHz": 1.95}, "N1": {"Vzz_1e21_V_per_m2": -6.11, "asymmetry": 0.32, "Vzz_axis": "at 90° to the line to its nearest atom, an H", "isotope": "14N", "quadrupole_coupling_size_MHz": 3.02, "highest_NQR_line_MHz": 2.51}, "N2": {"Vzz_1e21_V_per_m2": -5.99, "asymmetry": 0.39, "Vzz_axis": "at 88° to the line to its nearest atom, an H", "isotope": "14N", "quadrupole_coupling_size_MHz": 2.96, "highest_NQR_line_MHz": 2.51}, "N3": {"Vzz_1e21_V_per_m2": -5.55, "asymmetry": 0.46, "Vzz_axis": "at 89° to the line to its nearest atom, an H", "isotope": "14N", "quadrupole_coupling_size_MHz": 2.74, "highest_NQR_line_MHz": 2.37}, "N4": {"Vzz_1e21_V_per_m2": -5.2, "asymmetry": 0.63, "Vzz_axis": "at 89° to the line to its nearest atom, an H", "isotope": "14N", "quadrupole_coupling_size_MHz": 2.57, "highest_NQR_line_MHz": 2.33}, "H1": {"Vzz_1e21_V_per_m2": 3.77, "asymmetry": 0.1, "isotope": "2H", "quadrupole_coupling_size_MHz": 0.261, "highest_NQR_line_MHz": 0.202}, "H2": {"Vzz_1e21_V_per_m2": 3.74, "asymmetry": 0.12, "isotope": "2H", "quadrupole_coupling_size_MHz": 0.259, "highest_NQR_line_MHz": 0.202}, "H3": {"Vzz_1e21_V_per_m2": 3.6, "asymmetry": 0.13, "isotope": "2H", "quadrupole_coupling_size_MHz": 0.249, "highest_NQR_line_MHz": 0.195}, "H4": {"Vzz_1e21_V_per_m2": 3.79, "asymmetry": 0.11, "isotope": "2H", "quadrupole_coupling_size_MHz": 0.262, "highest_NQR_line_MHz": 0.203}, "H5": {"Vzz_1e21_V_per_m2": 3.63, "asymmetry": 0.13, "isotope": "2H", "quadrupole_coupling_size_MHz": 0.251, "highest_NQR_line_MHz": 0.196}, "H6": {"Vzz_1e21_V_per_m2": 3.57, "asymmetry": 0.13, "isotope": "2H", "quadrupole_coupling_size_MHz": 0.247, "highest_NQR_line_MHz": 0.193}, "H7": {"Vzz_1e21_V_per_m2": 2.72, "asymmetry": 0.11, "isotope": "2H", "quadrupole_coupling_size_MHz": 0.188, "highest_NQR_line_MHz": 0.146}, "H8": {"Vzz_1e21_V_per_m2": 2.98, "asymmetry": 0.11, "isotope": "2H", "quadrupole_coupling_size_MHz": 0.206, "highest_NQR_line_MHz": 0.16}, "H9": {"Vzz_1e21_V_per_m2": 3.61, "asymmetry": 0.13, "isotope": "2H", "quadrupole_coupling_size_MHz": 0.25, "highest_NQR_line_MHz": 0.196}, "H10": {"Vzz_1e21_V_per_m2": 3.12, "asymmetry": 0.19, "isotope": "2H", "quadrupole_coupling_size_MHz": 0.216, "highest_NQR_line_MHz": 0.172}, "H11": {"Vzz_1e21_V_per_m2": 2.79, "asymmetry": 0.12, "isotope": "2H", "quadrupole_coupling_size_MHz": 0.193, "highest_NQR_line_MHz": 0.15}, "H12": {"Vzz_1e21_V_per_m2": 2.97, "asymmetry": 0.19, "isotope": "2H", "quadrupole_coupling_size_MHz": 0.205, "highest_NQR_line_MHz": 0.164}, "H13": {"Vzz_1e21_V_per_m2": 2.54, "asymmetry": 0.21, "isotope": "2H", "quadrupole_coupling_size_MHz": 0.176, "highest_NQR_line_MHz": 0.141}, "H14": {"Vzz_1e21_V_per_m2": 2.75, "asymmetry": 0.18, "isotope": "2H", "quadrupole_coupling_size_MHz": 0.19, "highest_NQR_line_MHz": 0.151}, "S1": {"Vzz_1e21_V_per_m2": 21.4, "asymmetry": 0.55, "isotope": "33S", "quadrupole_coupling_size_MHz": 36.0, "highest_NQR_line_MHz": 18.9}, "S2": {"Vzz_1e21_V_per_m2": 21.4, "asymmetry": 0.49, "isotope": "33S", "quadrupole_coupling_size_MHz": 35.9, "highest_NQR_line_MHz": 18.6}}}, "ground_state": {"method": "r²SCAN+rVV10", "program": "dft", "energy_above_hull_meV_per_atom": 95, "magnetic_order": "none"}, "notes_on_the_results": {"notes": ["By Löwdin's projections, N1's p orbital along the axis of Vzz holds 1.54 electrons, and the two across it 1.24 each on average; N2's p orbital along the axis of Vzz holds 1.54 electrons, and the two across it 1.24 each on average; N3's p orbital along the axis of Vzz holds 1.53 electrons, and the two across it 1.25 each on average. These counts move charge from anions to cations, so they compare only between sites with like neighbours, and to about 0.03 electron. In our tests such counts followed large changes of a gradient, but not always those of about 10%.", "Where the asymmetry is near 1, Vzz's sign and axis say little.", "The remaining notes are on the crystal's structure and ground state.", "Its volume ends 5% smaller than in the measured structure from which it began. The calculation leaves out thermal and zero-point expansion."]}, "run_times": {"this_property": ["r²SCAN+rVV10 single point with electric field gradients (74 atoms, 60 k-points): 49 s on 16 vCPUs (Intel Xeon).", "r²SCAN+rVV10 single point (74 atoms, 60 k-points): 81 s on 16 vCPUs (Intel Xeon).", "Together these used 35 vCPU-minutes."]}}